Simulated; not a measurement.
{"series": "A free film of a compound in the phase monoclinic (P2₁/c) with (100) faces, 12 layers of cations thick, at its crystal's own lattice, bare", "what_changes": "the compound", "about": "These values are gathered from the members' own records, and the series may have further members that aren't given here. A pair of members is compared in the methods that have both. The methods disagree on it if two put it in opposite orders, each by more than any stated margin, and it's otherwise too close to tell if one is within that margin. Signs are counted likewise. A percentage is null where the mean size is within the margin. Agreement between methods doesn't show that they're right.", "quantities": [{"quantity": "the mean surface energy of its two faces, in J/m²", "methods_and_checks": ["Single points, in VASP unless another code is named, on r²SCAN+rVV10 structures that the learned potential PET-MAD searched, at 0 K with static nuclei. One-shot HSE06 is HSE06's energy and levels on r²SCAN+rVV10's orbitals, without self-consistency. r²SCAN+rVV10's bare surface energies, as means over Wulff shapes, against 17 measured on oxides, nearly all by calorimetry on powders: 28% off on average (our mark is 25%), and 7 are too large in size; the changes between them are 79% off (mark 50%), and 37 of 49 go the right way. This missed our marks. The measurements disagree too: monoclinic ZrO2 has 3.45 J/m² by its heat of solution (Radha et al., 2009), and 1.93 by that of adsorbing water (Drazin and Castro, 2015). r²SCAN+rVV10's shifts of the outer atoms, against 18 from diffraction on TiO2, Al2O3, MgO and ZnO: 64% off on average (our mark is 40%), and 12 are too large in size; 16 of 18 have the right sign. This missed our marks. A search with twice the effort, from another seed, found a lower form, by over 0.02 J/m², in 0 of 40 bare films that keep their phase. The largest gain was 0.00 J/m², or 0% of their mean surface energy. The records give the forms so found, but a film with no such start may have missed as much."], "members": [{"member": "HfO2", "r²SCAN+rVV10": 2.201, "r²SCAN": 1.963, "PBEsol": 1.814, "LDA": 2.034, "one-shot HSE06": 1.825}, {"member": "ZrO2", "r²SCAN+rVV10": 1.951, "r²SCAN": 1.73, "PBEsol": 1.596, "LDA": 1.817, "one-shot HSE06": 1.626}, {"member": "Hf0.5Zr0.5O2", "r²SCAN+rVV10": 2.064, "r²SCAN": 1.834, "PBEsol": 1.695, "LDA": 1.915, "one-shot HSE06": 1.716}], "agreement": {"margin": 0.02, "all methods": {"on_each_member's_sign": {"agree": 3, "disagree": 0}, "on_each_pair's_order": {"agree": 3, "disagree": 0}}, "r²SCAN against r²SCAN+rVV10": {"on_each_member's_sign": {"agree": 3, "disagree": 0}, "on_each_pair's_order": {"agree": 3, "disagree": 0}, "mean_difference": -0.23, "mean_absolute_difference_as_percent_of_the_mean_size": 11.1, "mean_absolute_difference_in_changes_between_members_as_percent_of_their_mean_size": 6.8}, "PBEsol against r²SCAN+rVV10": {"on_each_member's_sign": {"agree": 3, "disagree": 0}, "on_each_pair's_order": {"agree": 3, "disagree": 0}, "mean_difference": -0.37, "mean_absolute_difference_as_percent_of_the_mean_size": 17.9, "mean_absolute_difference_in_changes_between_members_as_percent_of_their_mean_size": 12.8}, "LDA against r²SCAN+rVV10": {"on_each_member's_sign": {"agree": 3, "disagree": 0}, "on_each_pair's_order": {"agree": 3, "disagree": 0}, "mean_difference": -0.15, "mean_absolute_difference_as_percent_of_the_mean_size": 7.2, "mean_absolute_difference_in_changes_between_members_as_percent_of_their_mean_size": 13.2}, "one-shot HSE06 against r²SCAN+rVV10": {"on_each_member's_sign": {"agree": 3, "disagree": 0}, "on_each_pair's_order": {"agree": 3, "disagree": 0}, "mean_difference": -0.35, "mean_absolute_difference_as_percent_of_the_mean_size": 16.9, "mean_absolute_difference_in_changes_between_members_as_percent_of_their_mean_size": 20.4}}}, {"quantity": "the film's energy over the compound's usual crystal, in meV per cation", "methods_and_checks": ["Single points, in VASP unless another code is named, on r²SCAN+rVV10 structures that the learned potential PET-MAD searched, at 0 K with static nuclei. One-shot HSE06 is HSE06's energy and levels on r²SCAN+rVV10's orbitals, without self-consistency. r²SCAN+rVV10's bare surface energies, as means over Wulff shapes, against 17 measured on oxides, nearly all by calorimetry on powders: 28% off on average (our mark is 25%), and 7 are too large in size; the changes between them are 79% off (mark 50%), and 37 of 49 go the right way. This missed our marks. The measurements disagree too: monoclinic ZrO2 has 3.45 J/m² by its heat of solution (Radha et al., 2009), and 1.93 by that of adsorbing water (Drazin and Castro, 2015). r²SCAN+rVV10's shifts of the outer atoms, against 18 from diffraction on TiO2, Al2O3, MgO and ZnO: 64% off on average (our mark is 40%), and 12 are too large in size; 16 of 18 have the right sign. This missed our marks. A search with twice the effort, from another seed, found a lower form, by over 0.02 J/m², in 0 of 40 bare films that keep their phase. The largest gain was 0.00 J/m², or 0% of their mean surface energy. The records give the forms so found, but a film with no such start may have missed as much."], "members": [{"member": "HfO2", "r²SCAN+rVV10": 311.5, "r²SCAN": 277.8, "PBEsol": 256.7, "LDA": 287.8, "one-shot HSE06": 258.2}, {"member": "ZrO2", "r²SCAN+rVV10": 281.0, "r²SCAN": 249.1, "PBEsol": 229.9, "LDA": 261.6, "one-shot HSE06": 234.1}, {"member": "Hf0.5Zr0.5O2", "r²SCAN+rVV10": 294.5, "r²SCAN": 261.8, "PBEsol": 241.9, "LDA": 273.4, "one-shot HSE06": 244.9}], "agreement": {"margin": 3.0, "all methods": {"on_each_member's_sign": {"agree": 3, "disagree": 0}, "on_each_pair's_order": {"agree": 3, "disagree": 0}}, "r²SCAN against r²SCAN+rVV10": {"on_each_member's_sign": {"agree": 3, "disagree": 0}, "on_each_pair's_order": {"agree": 3, "disagree": 0}, "mean_difference": -32.8, "mean_absolute_difference_as_percent_of_the_mean_size": 11.1, "mean_absolute_difference_in_changes_between_members_as_percent_of_their_mean_size": 5.9}, "PBEsol against r²SCAN+rVV10": {"on_each_member's_sign": {"agree": 3, "disagree": 0}, "on_each_pair's_order": {"agree": 3, "disagree": 0}, "mean_difference": -52.8, "mean_absolute_difference_as_percent_of_the_mean_size": 17.9, "mean_absolute_difference_in_changes_between_members_as_percent_of_their_mean_size": 12.1}, "LDA against r²SCAN+rVV10": {"on_each_member's_sign": {"agree": 3, "disagree": 0}, "on_each_pair's_order": {"agree": 3, "disagree": 0}, "mean_difference": -21.4, "mean_absolute_difference_as_percent_of_the_mean_size": 7.2, "mean_absolute_difference_in_changes_between_members_as_percent_of_their_mean_size": 14.1}, "one-shot HSE06 against r²SCAN+rVV10": {"on_each_member's_sign": {"agree": 3, "disagree": 0}, "on_each_pair's_order": {"agree": 3, "disagree": 0}, "mean_difference": -49.9, "mean_absolute_difference_as_percent_of_the_mean_size": 16.9, "mean_absolute_difference_in_changes_between_members_as_percent_of_their_mean_size": 21.0}}}, {"quantity": "the film's gap, in eV", "methods_and_checks": ["Single points, in VASP unless another code is named, on r²SCAN+rVV10 structures that the learned potential PET-MAD searched, at 0 K with static nuclei. One-shot HSE06 is HSE06's energy and levels on r²SCAN+rVV10's orbitals, without self-consistency. The crystals' ionisation energies in HSE06, one-shot or self-consistent, against 9 from photoemission on oxides and GaN: 7% off on average (our mark is 10%), and 3 are too large in size; the changes between them are 71% off (mark 50%), and 24 of 27 go the right way. This missed our marks. A search with twice the effort, from another seed, found a lower form, by over 0.02 J/m², in 0 of 40 bare films that keep their phase. The largest gain was 0.00 J/m², or 0% of their mean surface energy. The records give the forms so found, but a film with no such start may have missed as much. One-shot gaps are wider than self-consistent ones by 10% in TiO2, 32% in CeO2, and within 5% of them in our other compounds that had both."], "members": [{"member": "HfO2", "r²SCAN+rVV10": 4.2, "one-shot HSE06": 5.39}, {"member": "ZrO2", "r²SCAN+rVV10": 3.91, "one-shot HSE06": 5.08}, {"member": "Hf0.5Zr0.5O2", "r²SCAN+rVV10": 3.98, "one-shot HSE06": 5.17}], "agreement": {"margin": 0.05, "one-shot HSE06 against r²SCAN+rVV10": {"on_each_member's_sign": {"agree": 3, "disagree": 0}, "on_each_pair's_order": {"agree": 3, "disagree": 0}, "mean_difference": 1.18, "mean_absolute_difference_as_percent_of_the_mean_size": 29.4, "mean_absolute_difference_in_changes_between_members_as_percent_of_their_mean_size": 6.9}}}, {"quantity": "the crystal's ionisation energy through the film's faces, as their mean, in eV", "methods_and_checks": ["Single points, in VASP unless another code is named, on r²SCAN+rVV10 structures that the learned potential PET-MAD searched, at 0 K with static nuclei. One-shot HSE06 is HSE06's energy and levels on r²SCAN+rVV10's orbitals, without self-consistency. The crystals' ionisation energies in HSE06, one-shot or self-consistent, against 9 from photoemission on oxides and GaN: 7% off on average (our mark is 10%), and 3 are too large in size; the changes between them are 71% off (mark 50%), and 24 of 27 go the right way. This missed our marks. A search with twice the effort, from another seed, found a lower form, by over 0.02 J/m², in 0 of 40 bare films that keep their phase. The largest gain was 0.00 J/m², or 0% of their mean surface energy. The records give the forms so found, but a film with no such start may have missed as much. One-shot gaps are wider than self-consistent ones by 10% in TiO2, 32% in CeO2, and within 5% of them in our other compounds that had both."], "members": [{"member": "HfO2", "r²SCAN+rVV10": 7.91, "one-shot HSE06": 8.65}, {"member": "ZrO2", "r²SCAN+rVV10": 7.77, "one-shot HSE06": 8.5}, {"member": "Hf0.5Zr0.5O2", "r²SCAN+rVV10": 7.81, "one-shot HSE06": 8.54}], "agreement": {"margin": 0.05, "one-shot HSE06 against r²SCAN+rVV10": {"on_each_member's_sign": {"agree": 3, "disagree": 0}, "on_each_pair's_order": {"agree": 2, "disagree": 0, "too_close_to_tell": 1}, "mean_difference": 0.733, "mean_absolute_difference_as_percent_of_the_mean_size": 9.4, "mean_absolute_difference_in_changes_between_members_as_percent_of_their_mean_size": 7.1}}}, {"quantity": "the mean surface stress, in N/m", "methods_and_checks": ["Single points, in VASP unless another code is named, on r²SCAN+rVV10 structures that the learned potential PET-MAD searched, at 0 K with static nuclei. One-shot HSE06 is HSE06's energy and levels on r²SCAN+rVV10's orbitals, without self-consistency. It hasn't been checked against measurements. A search with twice the effort, from another seed, found a lower form, by over 0.02 J/m², in 0 of 40 bare films that keep their phase. The largest gain was 0.00 J/m², or 0% of their mean surface energy. The records give the forms so found, but a film with no such start may have missed as much."], "members": [{"member": "HfO2", "r²SCAN+rVV10": 0.25}, {"member": "ZrO2", "r²SCAN+rVV10": 0.02}, {"member": "Hf0.5Zr0.5O2", "r²SCAN+rVV10": 0.12}]}]}